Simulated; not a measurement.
{"formula": "Rb2CuNiCl6", "space_group": "I4/mmm", "property": "effective masses", "method": {"name": "r²SCAN+U without spin–orbit coupling or phonons, as the bare bands' conductivity masses, averaged over each edge's carriers at 300 K", "program": "The DFT code and BoltzTraP2 26.3.1"}, "notes": ["A carrier's mass is the harmonic mean over directions.", "The distance to the next band is the least at one k-point, among the states within 0.1 eV of the edge.", "The moments are held in their order, which a real crystal may have lost at 300 K. Another order, even of nearly the same energy, can halve or double a heavy mass.", "Values are capped at 50 mₑ. A heavier mass is only rough, and the interpolation's noise can make it far too light.", "These masses can depend strongly on the U, and with the same U two codes differed by a quarter in one of our tests. Real carriers in such a crystal may hop as small polarons, which are left out.", "The remaining notes are on the crystal's structure and ground state.", "r²SCAN binds monovalent Cu in halides too weakly against divalent Cu and the metal, by 0.3 to 0.5 eV for each Cu atom in our tests against measurement. So it makes the real CuCl, CuBr and CuI unstable, and halides with less Cu too stable.", "r²SCAN+U can choose the wrong magnetic order, or give one to a crystal that really has none."], "caution": "Some of these results are doubtful; see the notes after them.", "values": {"electron_mass_mₑ": 3.4, "electron_masses_by_direction_mₑ": {"in the ab plane": 2.5, "along c": 14}, "electron_density_of_states_mass_mₑ": 9.5, "effective_density_of_conduction_states_at_300_K_per_cm3": 7.4e+20, "distance_to_the_next_conduction_band_of_its_spin_eV": 1.24, "hole_mass_mₑ": 0.96, "hole_masses_by_direction_mₑ": {"in the ab plane": 0.64, "along c": "over 50"}, "hole_density_of_states_mass_mₑ": 2.9, "effective_density_of_valence_states_at_300_K_per_cm3": 1.2e+20, "distance_to_the_next_valence_band_of_its_spin_eV": 0.07}, "structure": {"cell": {"a": 6.794, "c": 10.353}, "sites": [["Rb", "4d", 0, 0.5, 0.25], ["Cu", "2a", 0, 0, 0], ["Ni", "2b", 0, 0, 0.5], ["Cl", "4e", 0, 0, 0.278], ["Cl", "8h", 0.2398, 0.2398, 0]], "relaxed_in": "r²SCAN+U (U = 2.4 eV on Ni)", "starting_structure": "a calculated one from the Alexandria database"}, "ground_state": {"method": "r²SCAN+U", "program": "dft", "energy_above_hull_meV_per_atom": 35, "magnetic_order": "antiferromagnetic", "kind_of_order_is_decided_in_this_method": false}, "notes_on_the_results": {"notes": ["Holes: 0.64 mₑ in the ab plane and over 100 along c, with a harmonic mean of 0.96. Their density-of-states mass, with all bands and valleys, is 2.87 mₑ. At the edge's own wavevector, the next band of its spin lies 0.19 eV lower. Among the states within 0.1 eV of the edge, that vertical distance falls to about 0.07 eV.", "HSE06 puts a band edge in another valley, so the masses may differ from these.", "The gap of these bands, 1.09 eV, is well under HSE06's, 2.35, but HSE06 can overstate the gaps of such compounds, so either may be the nearer.", "The magnetic cell is twice as large as the crystal's primitive cell. That folds the bands, so the next band can be the same one, brought from another wavevector.", "The remaining notes are on the crystal's structure and ground state.", "The crystal's relaxation moved far from the starting structure.", "Against the structure on which the magnetic orders were first compared, the lowest one's relaxation strains the crystal by up to 5.0% and shifts atoms by up to 0.19 Å.", "The crystal has moments on Cu, which has no U, and in our tests on such compounds the gap in r²SCAN+U was typically a third of HSE06's."], "on_the_method": {"known_error": "We have no test on magnets or on bands as narrow as its electrons', whose masses depend strongly on the functional and the U, and whose real carriers often hop as small polarons."}}, "run_times": {"this_property": ["r²SCAN+U single point with band energies, 6 runs (20 atoms, 192 k-points, spin-polarised): from 21 s (bands at 10 k-points) to 2.7 min (bands at 320 k-points) on 16 vCPUs, summing to 7.8 min.", "BoltzTraP2, band interpolation and Boltzmann transport (20 atoms, 18 bands, 360 irreducible k-points): 7 s on 4 vCPUs (AMD EPYC).", "Together these used 2.1 vCPU-hours."]}}